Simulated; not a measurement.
{"formula": "SnTe3O8", "space_group": "Ia-3", "property": "point defect", "of": {"defect": "Te on Sn's site"}, "method": {"name": "HSE06 supercell at one k-point, with the atoms held where r²SCAN left them after a search in PBEsol, and corrected for its size", "program": "VASP 6.6.1, with our DFT code for the band gap and the permittivities, and pydefect 0.10.1 for the correction"}, "notes": ["Charges from +2 to 0 were calculated, in a supercell of 48 atoms whose images lie 9.7 Å apart. There, at one mean-value k-point, away from Γ, VASP relaxed ten defect structures with PBEsol, and then, with r²SCAN, the best at each charge that the defect held. A relaxation stops, often at its first step in the second functional, once it is predicted to gain under 4 meV more in the first or 8 meV in the second, and that gain is counted. One that runs out of steps may have up to 50 meV left. The size correction (after Kumagai and Oba) uses a static permittivity of 64.", "Only the nearest neighbours are listed, so longer bonds may be left out.", "The remaining notes are on the crystal's structure and ground state.", "The gap in r²SCAN is typically 20 to 30% too narrow, by our tests."], "caution": "Some of these results are doubtful; see the notes after them.", "values": {"host_band_gap_eV": 4.65, "stable_charges": [2, 0], "further_charges_may_be_stable": true, "transition_levels": [{"charges": "+2/0", "above_valence_band_eV": 2.31, "below_conduction_band_eV": 2.34}]}, "structure": {"cell": {"a": 11.256}, "sites": [["Sn", "8a", 0, 0, 0], ["Te", "24d", 0.2024, 0, 0.25], ["O", "16c", 0.1662, 0.1662, 0.1662], ["O", "48e", 0.0674, 0.1391, 0.5966]], "relaxed_in": "r²SCAN", "starting_structure": "a measured one from the Crystallography Open Database"}, "ground_state": {"method": "r²SCAN", "program": "our DFT code", "energy_above_hull_meV_per_atom": 0, "magnetic_order": "none"}, "notes_on_the_results": {"notes": ["VASP then ran HSE06 on three of the defect's structures and on the perfect cell, with the atoms held. Those are the states that were stable in r²SCAN or might become so, and the hybrid hasn't tested any other charge. The valence-band top is the perfect cell's highest level, moved by r²SCAN's step from its k-point to the true top, and the gap of 4.7 eV is HSE06's by our DFT code. These values leave out spin–orbit coupling, which narrows the ground state's gap by 0.05 eV.", "As the Fermi level rises through the gap, the defect's charge goes from +2 to 0. (+2/0) lies 2.31 eV above the valence-band top and 2.34 eV below the conduction-band bottom. It takes more than one electron at once (negative U), and there the charge +1 lies 0.26 eV higher. No negative state was found to be stable in the gap.", "Counting from the valence-band top, the study from r²SCAN's energies, in the same gap, has (+2/0) at 2.33 eV.", "At a charge of +2, it has 6 O at 1.93 Å, where Sn had 6 O at 2.05 Å. At a charge of 0, it has 6 O at 2.14 Å, where Sn had 6 O at 2.05 Å.", "No run was made at a negative charge, since the search stops where PBEsol shows no level of the defect's own for more electrons, so such a state isn't ruled out.", "HSE06 often makes so wide a gap too narrow, by a few tenths of an eV or, in the widest, by over 2 eV, so levels may lie further from one edge or both than is given, and one just inside the true gap may be missed."], "on_the_method": {"known_error": "This sort of defect wasn't checked systematically, but donors' levels deeper than 0.1 eV were 0.3 eV from measured ones on average, and anion vacancies' 0.5 eV."}}, "run_times": {"this_property": ["Our DFT code, r²SCAN single point (48 atoms, 3×3×3 k-mesh): 22 s on 4 vCPUs (Intel Xeon).", "Our DFT code, HSE06 single point (48 atoms, 2×2×2 k-mesh): 2.0 min on 16 vCPUs (Intel Xeon).", "Our DFT code, r²SCAN single point with band energies (48 atoms, 3×3×3 k-mesh, bands at 4 k-points): 21 s on 16 vCPUs (AMD EPYC).", "Our DFT code, r²SCAN DFPT Γ-point phonons, permittivity and Born charges with their ground state (48 atoms, 3×3×3 k-mesh, further k-points of its own for the field's response): 3.2 min on 16 vCPUs (AMD EPYC).", "pydefect, finite-size charge corrections, 10 runs: 2 to 3 s each on 4 vCPUs (AMD EPYC), summing to 28 s.", "Its runs, timed or not, include those on the perfect crystal, and the semilocal search for the defect's structures."]}}